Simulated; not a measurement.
{"formula": "Cu3N", "space_group": "Pm-3m", "property": "point defect", "of": {"defect": "C on N's site"}, "method": {"name": "HSE06 supercell at one k-point, with the atoms held where r²SCAN left them after a search in PBEsol, and corrected for its size", "program": "VASP 6.6.1, with our DFT code for the band gap and the permittivities, our DFT code for the step to the valence-band top, and pydefect 0.10.1 for the correction", "known_error": "Only two deep acceptors' levels were checked, which were 0.06 and 0.13 eV deeper than measured. Any check of this hybrid's levels against measurement, here or in the notes, used r²SCAN's step from the supercell's highest filled level to the valence-band top. None was repeated with the hybrid's own step, which is used here. That step is calculated in our DFT code, and is taken to be the same in VASP."}, "notes": ["Charges from +1 to −1 were calculated, in a supercell of 64 atoms whose images lie 10.7 Å apart. There, at one mean-value k-point, away from Γ, VASP relaxed six defect structures with PBEsol, and then, with r²SCAN, the best at each charge that the defect held. A relaxation stops, often at its first step in the second functional, once it is predicted to gain under 4 meV more in the first or 8 meV in the second, and that gain is counted. One that runs out of steps may have up to 50 meV left. The size correction (after Kumagai and Oba) uses a static permittivity of 12.9.", "Only the nearest neighbours are listed, so longer bonds may be left out."], "caution": "Some of these results are doubtful; see the notes after them.", "structure": {"cell": {"a": 3.788}, "sites": [["Cu", "3c", 0, 0.5, 0.5], ["N", "1b", 0.5, 0.5, 0.5]], "relaxed_in": "r²SCAN", "starting_structure": "a measured one from the Crystallography Open Database"}, "values": {"host_band_gap_eV": 0.87, "stable_charges": [0, -1], "further_charges_may_be_stable": true, "transition_levels": [{"charges": "0/-1", "above_valence_band_eV": null, "below_conduction_band_eV": null}]}, "ground_state": {"method": "r²SCAN", "program": "our DFT code", "energy_above_hull_meV_per_atom": 242, "magnetic_order": "none"}, "notes_on_the_results": {"notes": ["VASP then ran HSE06 on three of the defect's structures and on the perfect cell, with the atoms held. Those are the states that were stable in r²SCAN or might become so, and the hybrid hasn't tested any other charge. The valence-band top is the perfect cell's highest level, moved by HSE06's own step from its k-point to the true top, and the gap of 0.9 eV is HSE06's by our DFT code. The step from the perfect cell's highest filled level to the valence-band top is 0.17 eV, by two HSE06 runs in our DFT code on r²SCAN's structures: the perfect supercell at its one k-point, and the crystal's own cell on a k-mesh. Having only one k-point shifts that level, usually downwards through the exact exchange, and counting the step from it cancels that error.", "A carrier is widely spread in the hybrid. In so small a cell its exchange with itself and the size correction then make its level too deep, so that isn't settled. In our tests such acceptors came out 0.15 to 0.35 eV deeper than measured.", "A charge of +1 isn't counted, since its last carriers are probably the band's own, which only so small a cell holds near the defect.", "As the Fermi level rises through the gap, the defect's charge seems to go from +1 to 0, then −1. (+1/0) isn't settled, and came out 0.00 eV above the valence-band top and 0.87 eV below the conduction-band bottom. (0/−1) isn't settled, and came out 0.38 eV above the valence-band top and 0.48 eV below the conduction-band bottom.", "Counting from the valence-band top, the study from r²SCAN's energies, in the same gap, has (0/−1) at 0.20 eV.", "At a charge of −1, it has 6 Cu at 1.89 Å, where N had 6 Cu at 1.89 Å. At a charge of 0, with one unpaired electron and 41% of the atoms' spin on one C and six Cu, it has 6 Cu at 1.89 Å, where N had 6 Cu at 1.89 Å. At a charge of +1, it has 6 Cu at 1.89 Å, where N had 6 Cu at 1.89 Å.", "At a charge of +1 and 0 a carrier has a wide orbital, which in so small a cell gains up to 0.15 eV too much by exchange with itself, so it may be bound that much less.", "The remaining notes are on the crystal's structure and ground state.", "Learned potentials relaxed some other structures of this formula and put them higher, and DFT didn't calculate them, so one may still be lower.", "In r²SCAN, a gap as narrow as this crystal's is often half the real one, or less."]}, "run_times": {"this_property": ["Our DFT code, r²SCAN single point (4 atoms, 256 k-points): 4 s on 4 vCPUs (AMD EPYC).", "Our DFT code, HSE06 single point with band energies (4 atoms, 256 k-points, bands at 1 k-point): 12 s on 16 vCPUs (AMD EPYC).", "Our DFT code, HSE06 single point (4 atoms, 256 k-points): 6 s on 16 vCPUs (AMD EPYC).", "Our DFT code, r²SCAN single point with band energies (4 atoms, 500 k-points, bands at 4 k-points): 5 s on 4 vCPUs (AMD EPYC).", "Our DFT code, r²SCAN DFPT Γ-point phonons, permittivity and Born charges with their ground state (4 atoms, 500 k-points, 5,324-point k-mesh for the density and further k-points of its own for the field's response): 89 s on 4 vCPUs (Intel Xeon).", "pydefect, finite-size charge corrections, 8 runs: 2 to 3 s each on 4 vCPUs (AMD EPYC), summing to 22 s.", "Our DFT code, HSE06 single point of the perfect supercell for the step to the valence-band top (64 atoms, 1 k-point): 45 s on 16 vCPUs (Intel Xeon).", "Our DFT code, HSE06 single point with band edges for the step to the valence-band top (4 atoms, 343 k-points): 10 s on 16 vCPUs (Intel Xeon).", "Its runs, timed or not, include those on the perfect crystal, and the semilocal search for the defect's structures."]}}